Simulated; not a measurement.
{"formula": "Cu2GaAlSe4", "space_group": "I-42m", "property": "spin–orbit splittings at the band edges", "method": {"name": "r²SCAN with spin–orbit coupling", "program": "dft", "known_error": "In our tests on 11 semiconductors with no atom heavier than tellurium, r²SCAN's split-off energies were typically 5% under the measured ones (in Carrier and Wei, arXiv:cond-mat/0403409), while its gaps are usually too narrow, and its spin splittings have had only one test against measurement (Sakano et al., arXiv:1205.3005)."}, "notes": ["The bands, and so the gap, were made self-consistent with spin–orbit coupling, with no atom moved.", "The remaining notes are on the crystal's structure and ground state.", "r²SCAN puts Cu's and Ag's filled d levels too high, so such a compound's gap is typically 0.6 to 1.1 eV too narrow, and can close."], "caution": "Some of these results are doubtful; see the notes after them.", "structure": {"cell": {"a": 5.542, "c": 11.294}, "sites": [["Cu", "4d", 0, 0.5, 0.25], ["Ga", "2a", 0, 0, 0], ["Al", "2b", 0, 0, 0.5], ["Se", "8i", 0.2481, 0.2481, 0.3728]], "relaxed_in": "r²SCAN", "starting_structure": "a calculated one from the Alexandria database"}, "values": {"r²SCAN_gap_without_the_coupling_eV": 0.62, "r²SCAN_gap_with_the_coupling_eV": 0.59, "valence_top_at": "Γ", "conduction_bottom_at": "Γ", "valence_spin_splitting_meV": 0, "valence_spin_splitting_coefficient_α_eV_Å": 0.07, "conduction_spin_splitting_meV": 0, "conduction_spin_splitting_coefficient_α_eV_Å": 0.18}, "measured": ["Measured on CuAl0.5Ga0.5Se2 (alloy): band gap 2.21 eV (single crystal, 10 K, from A exciton series, wavelength-modulated reflectivity)."], "ground_state": {"method": "r²SCAN", "program": "dft", "energy_above_hull_meV_per_atom": 13, "magnetic_order": "none"}, "notes_on_the_results": {"notes": ["r²SCAN's gap with the coupling, 0.59 eV, is well under HSE06's with spin–orbit coupling, 1.34, which can make the spin splittings many times too large.", "Without the coupling, neither edge is a threefold level that lies clear of the other bands, so no split-off energy is given.", "Spins at the valence edge: the band's two branches lie within 1 meV of each other. Near Γ they part by 2αk, with a linear coefficient α of 0.07 eV Å across [0 0 1] and next to nothing along it. The two branches carry next to no spin.", "Spins at the conduction edge: the band's two branches lie within 1 meV of each other. Near Γ they part by 2αk, with a linear coefficient α of 0.18 eV Å across [0 0 1] and next to nothing along it. The spins turn the opposite way to k as k goes round the point, in Dresselhaus's pattern. Their component along any one axis makes up at most 50% of their squared length, with each direction of k weighted by its splitting squared. By the same measure, Rashba's pattern makes up 0%.", "The remaining notes are on the crystal's structure and ground state.", "Another structure of this formula, one from the Materials Project in space group I-4, lies 12 meV per atom below the crystal."]}, "run_times": {"this_property": ["r²SCAN+SOC single point with band energies (8 atoms, 5×5×5 k-mesh, with a search for the band edges over many further k-points): 26 s on 16 vCPUs (AMD EPYC)."]}}